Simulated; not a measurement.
{"material": "amorphous SiO₂/largely crystalline HfO₂ with an oxide layer of 75% Ta and 25% Mg", "family": "dipole layers between amorphous silica and largely crystalline hafnia", "design": {"dopant": "Mg", "codopant": "Ta", "share": 75}, "added_cations_1e14_per_cm2": {"Mg": 1.81, "Ta": 5.44}, "method": "Learned potentials made this structure. NEP89 quenched the two films, and PET-MAD relaxed them, and then, with every mass set to 25 u, melted the middle of the stack at 5000 K, held it at 3200 K for 4.5 ps, cooled it to 1400 K in 9 ps and then to 100 K, and relaxed it. r²SCAN at 500 eV (PAW, Γ point, dipole correction) then relaxed it for up to 12 steps, towards 0.12 eV/Å. Atoms tagged 0 stayed where the potentials put them, and those tagged 2 moved as one body. The undoped stacks' and crystalline oxides' values were calculated beforehand in the DFT code, with the same PAW files. A threshold shift is the vacuum step of a blank, which is the same stack with a layer of HfO₂, less this stack's.", "check_against_measurements": "This method missed its check: for six elements, differences between mean shifts were 0.32 V off, where 0.25 was allowed and predicting no change gives 0.44. That supports a large change's direction, and not its size. The other quantities are unchecked.", "limits": "There is no silicon channel, gate metal or fixed charge, and the layer was put at the interface by hand. The potentials have no explicit long-range electrostatics. PET-MAD's energies favour large dipoles more than r²SCAN's do, so it probably exaggerates differences between layers. The slab's free faces can set its gap. The melt's height is fixed by an assumed volume for each oxide, which the added thickness mostly repeats.", "note": "This is one small glass. Its step scatters from glass to glass by 0.6 to 1.2 V, depending on the layer, so only the mean of many is a prediction. A state's shares are as the DFT code divides it among the atoms, and another division would give other shares.", "zero_of_the_shifts": "The blank only adds HfO₂ to HfO₂, which should shift nothing, yet its vacuum step lies 0.26 ± 0.05 V from that of the stack with no layer, for an unknown cause. So the zero of these shifts is unsure by about that much, and those from the blank were mostly more negative than the measured ones. This layer's mean shift is negative from the blank and positive from the stack with no layer, so the calculation doesn't show which way it moves a threshold.", "threshold_shift_of_all_cells_V": {"mean": -0.148, "standard_error": 0.067, "cells": 127, "mean_from_the_stack_with_no_layer": 0.116}, "r2SCAN": {"vacuum_step_hafnia_less_silica_eV": -0.762, "slab_gap_eV": 3.674, "highest_filled_state_shares": {"O": 0.95, "Si": 0.0, "Hf": 0.05, "Ta": 0.0, "Mg": 0.0}, "lowest_empty_state_shares": {"O": 0.36, "Si": 0.0, "Hf": 0.07, "Ta": 0.56, "Mg": 0.01}, "threshold_shift_V": 0.028, "largest_force_left_eV_per_angstrom": 0.905, "dopants": {"Mg": {"effective_coordination_number": 4.76, "oxygen_bond_angstrom": 2.054, "share_of_its_oxygens_on_Si": 0.44, "share_of_its_oxygens_on_Hf": 0.67}, "Ta": {"effective_coordination_number": 4.7, "oxygen_bond_angstrom": 1.911, "share_of_its_oxygens_on_Si": 0.22, "share_of_its_oxygens_on_Hf": 0.59}}, "Si_O_Si_bridges": 43, "oxygens_on_one_Si": 10, "O_O_bonds": 0}, "structure_from_the_learned_potentials": {"cell_angstrom": [10.5, 10.5, 30.0], "elements": "O O Si O O O O O O O Si O O O Si Si O O Si Si O O Si Si O O Si O Si Si O Si Si Si Si Si O Si Si O Si O Si O O O O O Si O O O O O O Si O O O O O O O Si O O Si O O O O O O Hf Hf Hf O O O Hf O O O O O Hf O O O Hf Hf Hf O O O Hf O O O O O Hf O O O O O O O Hf O O O O Hf O Hf O O Hf Hf O O O Hf O O O O O Hf O Hf Hf Hf Hf O Hf O O O Hf O Hf O Ta O O Ta O Ta O O Mg Mg O O O O Ta O O O O O O Ta O Ta", "tags": "1010001011010010111101101000001110001111111110101111000010000010000101112211222121112211111212222121121221212212111112122111222222211112111222211111111111111111111111111", "positions_angstrom": [[8.621, 8.933, 10.311], [10.096, 2.97, 6.405], [1.355, 9.762, 11.535], [10.276, 7.886, 8.528], [8.275, 9.634, 7.885], [0.673, 5.413, 7.646], [8.152, 4.482, 10.806], [6.567, 9.819, 5.74], [1.293, 6.553, 10.1], [0.994, 0.65, 12.29], [7.968, 6.648, 6.754], [6.32, 2.702, 10.565], [10.433, 0.871, 7.949], [6.603, 4.826, 8.746], [4.35, 5.35, 12.452], [10.237, 1.318, 6.395], [0.937, 3.068, 13.361], [9.63, 1.316, 14.047], [5.241, 1.896, 11.479], [1.752, 5.195, 10.794], [8.426, 7.992, 5.898], [3.736, 2.571, 11.393], [5.126, 3.002, 14.244], [3.906, 7.888, 8.304], [2.804, 5.5, 11.974], [9.047, 0.356, 5.77], [1.273, 0.52, 8.78], [5.052, 3.951, 6.924], [8.095, 9.594, 6.272], [8.754, 8.41, 8.836], [4.826, 6.672, 13.2], [4.422, 9.353, 11.142], [3.082, 2.766, 9.916], [2.573, 0.771, 6.24], [4.541, 2.48, 7.375], [5.128, 10.182, 6.405], [2.916, 9.408, 11.832], [10.499, 1.842, 12.738], [9.118, 8.709, 11.814], [4.278, 4.214, 13.627], [6.608, 4.294, 10.312], [5.005, 0.379, 10.992], [0.552, 3.751, 14.784], [2.57, 4.275, 9.734], [1.159, 5.171, 15.35], [2.347, 10.496, 7.676], [8.573, 10.005, 12.614], [4.578, 6.407, 8.155], [9.559, 3.718, 10.488], [9.649, 2.342, 11.412], [4.21, 1.966, 15.107], [5.756, 2.109, 13.035], [7.896, 7.128, 8.323], [5.435, 1.147, 7.087], [3.135, 2.264, 6.579], [9.962, 4.317, 7.367], [0.239, 8.644, 11.99], [4.354, 2.448, 8.982], [2.32, 7.533, 8.065], [6.473, 6.124, 6.397], [8.878, 5.3, 6.644], [1.109, 0.936, 5.56], [4.172, 8.552, 9.758], [0.96, 6.769, 8.54], [9.624, 3.639, 8.814], [4.681, 8.892, 7.29], [5.628, 5.337, 7.547], [1.827, 1.834, 9.554], [3.78, 10.468, 5.481], [1.163, 7.742, 16.737], [0.327, 4.511, 11.115], [1.095, 9.926, 9.938], [5.719, 5.628, 22.508], [6.974, 2.126, 24.09], [5.045, 5.152, 16.694], [8.712, 0.48, 19.098], [8.442, 5.63, 22.695], [5.719, 2.126, 22.508], [5.682, 0.377, 24.465], [3.194, 4.086, 19.147], [5.68, 7.383, 24.464], [1.799, 0.365, 20.689], [2.39, 2.158, 18.834], [10.117, 2.228, 18.992], [0.427, 3.878, 24.456], [9.558, 7.378, 22.983], [1.74, 7.401, 20.339], [9.733, 7.364, 20.849], [9.745, 3.93, 20.811], [3.257, 0.213, 19.219], [2.787, 1.959, 16.571], [6.976, 9.125, 24.09], [7.099, 10.006, 19.467], [3.194, 2.129, 22.704], [5.722, 9.123, 22.506], [9.556, 3.878, 22.982], [0.428, 0.378, 24.457], [4.473, 4.062, 20.733], [8.444, 9.127, 22.696], [4.655, 5.502, 18.636], [9.64, 8.8, 18.605], [4.306, 7.381, 22.994], [9.303, 6.402, 16.386], [8.123, 7.376, 24.513], [2.868, 3.878, 24.516], [4.6, 7.342, 20.925], [5.68, 3.88, 24.465], [1.757, 5.385, 18.391], [8.121, 3.878, 24.508], [1.718, 9.127, 24.09], [9.853, 5.755, 18.672], [0.426, 7.378, 24.457], [6.893, 7.39, 19.857], [6.104, 3.694, 15.406], [5.694, 5.695, 20.416], [1.782, 4.017, 20.589], [0.884, 2.167, 20.484], [0.47, 5.622, 22.5], [7.079, 8.314, 17.225], [1.72, 5.626, 24.088], [6.975, 5.628, 24.09], [0.916, 2.718, 15.993], [4.487, 0.156, 20.763], [9.785, 9.238, 15.352], [9.557, 0.379, 22.984], [3.191, 9.131, 22.704], [2.867, 0.379, 24.519], [3.192, 5.63, 22.702], [0.466, 2.126, 22.502], [8.123, 0.377, 24.511], [4.308, 0.379, 22.995], [9.731, 0.276, 20.785], [8.016, 4.996, 15.68], [0.574, 8.984, 20.375], [5.703, 9.034, 20.424], [4.308, 3.88, 22.993], [9.654, 0.501, 17.245], [0.608, 5.795, 20.389], [7.43, 4.929, 19.723], [0.468, 9.123, 22.502], [8.44, 2.127, 22.696], [1.72, 2.128, 24.088], [2.866, 7.378, 24.517], [8.262, 7.187, 18.472], [7.564, 2.149, 19.323], [0.608, 6.037, 16.972], [8.274, 7.412, 12.317], [9.436, 3.897, 14.763], [8.643, 3.623, 19.148], [1.778, 0.178, 16.23], [5.24, 8.422, 16.991], [7.09, 6.041, 14.301], [7.034, 8.877, 14.425], [9.352, 2.124, 16.089], [5.643, 0.969, 16.209], [4.429, 6.922, 16.174], [4.27, 1.071, 17.65], [4.468, 8.997, 18.654], [3.568, 3.798, 17.05], [8.46, 10.217, 14.514], [4.951, 9.719, 15.83], [1.57, 9.631, 18.591], [6.884, 5.698, 17.219], [7.52, 0.94, 15.606], [8.65, 3.631, 17.219], [5.486, 5.054, 11.269], [6.582, 7.53, 13.222], [5.634, 8.658, 11.946], [0.464, 9.623, 16.96]]}, "structure_after_r2SCAN": {"cell_angstrom": [10.5, 10.5, 30.0], "elements": "O O Si O O O O O O O Si O O O Si Si O O Si Si O O Si Si O O Si O Si Si O Si Si Si Si Si O Si Si O Si O Si O O O O O Si O O O O O O Si O O O O O O O Si O O Si O O O O O O Hf Hf Hf O O O Hf O O O O O Hf O O O Hf Hf Hf O O O Hf O O O O O Hf O O O O O O O Hf O O O O Hf O Hf O O Hf Hf O O O Hf O O O O O Hf O Hf Hf Hf Hf O Hf O O O Hf O Hf O Ta O O Ta O Ta O O Mg Mg O O O O Ta O O O O O O Ta O Ta", "tags": "1010001011010010111101101000001110001111111110101111000010000010000101112211222121112211111212222121121221212212111112122111222222211112111222211111111111111111111111111", "positions_angstrom": [[8.598, 8.908, 10.312], [10.096, 2.97, 6.405], [1.328, 9.718, 11.524], [10.276, 7.886, 8.528], [8.275, 9.634, 7.885], [0.673, 5.413, 7.646], [8.135, 4.445, 10.802], [6.567, 9.819, 5.74], [1.258, 6.523, 10.098], [0.955, 0.603, 12.278], [7.968, 6.648, 6.754], [6.297, 2.686, 10.573], [10.433, 0.871, 7.949], [6.603, 4.826, 8.746], [4.305, 5.322, 12.442], [10.237, 1.318, 6.395], [0.782, 2.997, 13.387], [9.542, 1.18, 14.014], [5.21, 1.871, 11.468], [1.72, 5.157, 10.776], [8.426, 7.992, 5.898], [3.712, 2.56, 11.381], [4.965, 2.91, 14.229], [3.906, 7.888, 8.304], [2.763, 5.449, 11.955], [9.047, 0.356, 5.77], [1.273, 0.52, 8.78], [5.052, 3.951, 6.924], [8.095, 9.594, 6.272], [8.754, 8.41, 8.836], [4.725, 6.677, 13.164], [4.408, 9.327, 11.155], [3.073, 2.765, 9.904], [2.573, 0.771, 6.24], [4.541, 2.48, 7.375], [5.128, 10.182, 6.405], [2.893, 9.374, 11.823], [10.409, 1.753, 12.729], [9.084, 8.615, 11.811], [4.212, 4.182, 13.61], [6.588, 4.278, 10.313], [4.966, 0.358, 10.971], [0.327, 3.612, 14.819], [2.555, 4.269, 9.702], [0.949, 5.014, 15.38], [2.347, 10.496, 7.676], [8.488, 9.876, 12.622], [4.578, 6.407, 8.155], [9.536, 3.673, 10.486], [9.598, 2.282, 11.386], [4.001, 1.852, 15.013], [5.684, 2.065, 13.032], [7.896, 7.128, 8.323], [5.435, 1.147, 7.087], [3.135, 2.264, 6.579], [9.962, 4.317, 7.367], [0.21, 8.595, 11.958], [4.354, 2.448, 8.982], [2.32, 7.533, 8.065], [6.473, 6.124, 6.397], [8.878, 5.3, 6.644], [1.109, 0.936, 5.56], [4.177, 8.535, 9.761], [0.96, 6.769, 8.54], [9.624, 3.639, 8.814], [4.681, 8.892, 7.29], [5.628, 5.337, 7.547], [1.821, 1.831, 9.551], [3.78, 10.468, 5.481], [0.977, 7.553, 16.756], [0.313, 4.45, 11.11], [1.092, 9.913, 9.924], [5.363, 5.413, 22.478], [6.618, 1.911, 24.059], [4.732, 5.032, 16.7], [8.552, 0.195, 19.049], [8.086, 5.415, 22.664], [5.364, 1.911, 22.477], [5.326, 0.162, 24.434], [2.819, 3.875, 19.104], [5.324, 7.168, 24.433], [1.628, 0.131, 20.67], [2.129, 1.922, 18.796], [9.81, 1.984, 19.011], [0.071, 3.663, 24.425], [9.202, 7.163, 22.952], [1.391, 7.115, 20.348], [9.359, 7.215, 20.77], [9.323, 3.784, 20.763], [3.123, 0.043, 19.146], [2.597, 1.785, 16.494], [6.62, 8.91, 24.059], [7.191, 9.442, 19.673], [2.838, 1.914, 22.673], [5.366, 8.908, 22.475], [9.201, 3.663, 22.951], [0.072, 0.162, 24.426], [4.047, 3.836, 20.726], [8.088, 8.912, 22.665], [4.269, 5.316, 18.621], [9.614, 8.737, 18.622], [3.95, 7.166, 22.963], [9.065, 6.263, 16.247], [7.768, 7.161, 24.482], [2.513, 3.663, 24.485], [4.264, 7.174, 20.89], [5.325, 3.665, 24.434], [1.348, 5.125, 18.397], [7.765, 3.663, 24.477], [1.363, 8.912, 24.059], [9.477, 5.695, 18.642], [0.071, 7.163, 24.426], [6.528, 7.004, 19.854], [5.895, 3.526, 15.451], [5.285, 5.442, 20.393], [1.394, 3.762, 20.559], [0.624, 1.864, 20.468], [0.114, 5.407, 22.469], [7.065, 8.252, 17.272], [1.364, 5.411, 24.058], [6.62, 5.413, 24.058], [0.699, 2.547, 16.0], [4.288, -0.086, 20.726], [9.741, 9.097, 15.294], [9.201, 0.164, 22.953], [2.836, 8.916, 22.673], [2.512, 0.164, 24.488], [2.836, 5.415, 22.672], [0.111, 1.911, 22.471], [7.767, 0.162, 24.48], [3.952, 0.164, 22.964], [9.545, 0.105, 20.77], [7.76, 4.875, 15.69], [0.439, 8.8, 20.365], [5.482, 8.753, 20.422], [3.952, 3.666, 22.962], [9.499, 0.311, 17.194], [0.214, 5.522, 20.336], [6.862, 4.394, 19.746], [0.113, 8.908, 22.471], [8.084, 1.912, 22.665], [1.365, 1.913, 24.057], [2.51, 7.163, 24.486], [8.085, 7.261, 18.753], [7.271, 1.732, 19.106], [0.282, 5.903, 16.948], [8.252, 7.297, 12.272], [9.208, 3.726, 14.815], [8.25, 3.324, 19.131], [1.646, -0.013, 16.182], [5.234, 8.289, 16.922], [6.958, 5.853, 14.18], [7.01, 8.665, 14.478], [9.142, 1.989, 16.109], [5.513, 0.91, 16.184], [4.268, 6.84, 16.171], [4.095, 0.958, 17.586], [4.448, 8.876, 18.572], [3.264, 3.633, 17.018], [8.384, 10.082, 14.518], [4.918, 9.617, 15.811], [1.519, 9.406, 18.559], [6.55, 5.575, 17.169], [7.396, 0.823, 15.557], [8.387, 3.494, 17.249], [5.466, 5.039, 11.271], [6.547, 7.419, 13.176], [5.636, 8.65, 11.953], [0.345, 9.445, 16.941]]}, "run_times": ["melt and quench of 2 cells with the learned potential PET-MAD, 64 runs (169 atoms): 2,224 to 4,476 s each on 4 vCPUs (AMD EPYC, Intel Xeon).", "r²SCAN relaxation, 128 runs (169 atoms): 119 to 1,225 s each on 16 vCPUs (AMD EPYC, Intel Xeon).", "HSE06 single point, 4 runs (169 atoms): 440 to 830 s each on 16 vCPUs (AMD EPYC, Intel Xeon)."]}